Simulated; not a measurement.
{"formula": "CaZn2Ga2", "space_group": "I4/mmm", "property": "Bader charges", "method": {"name": "r²SCAN, with Bader's analysis of the density", "program": "our DFT code", "known_error": "In our tests on over 100 crystals, our DFT code's and VASP's mean charges of an element differed by 0.01 e in the median, and by about 0.3 e at most, in perchlorates, where our DFT code's match a calculation with all the electrons."}, "notes": ["A Bader charge is not an oxidation state: in a salt it's usually smaller, and in an alloy it also counts how the atoms share the space.", "Our own script averages the atoms' charges, and gives any maximum of the density on a bond between two like atoms of a non-metal or metalloid to those atoms.", "Electrons between the atoms, as in an electride, count as an atom's unless the density has a maximum there."], "structure": {"cell": {"a": 4.136, "c": 10.987}, "sites": [["Ca", "2a", 0, 0, 0], ["Zn", "4e", 0, 0, 0.3892], ["Ga", "4d", 0, 0.5, 0.25]], "relaxed_in": "r²SCAN", "starting_structure": "a calculated one from the Open Quantum Materials Database"}, "values": {"mean_charges_e": {"Ca": 1.39, "Zn": -0.44, "Ga": -0.26}, "mean_basin_volumes_Å3": {"Ca": 14.4, "Zn": 19.6, "Ga": 20.2}}, "ground_state": {"method": "r²SCAN", "program": "our DFT code", "energy_above_hull_meV_per_atom": 38, "magnetic_order": "none"}, "notes_on_the_results": {"notes": ["The remaining notes are on the crystal's structure and ground state.", "The crystal lies 38 meV per atom above another structure of this formula, one from Alexandria in space group I4/mmm too but with its atoms arranged differently."]}, "run_times": {"this_property": ["Our DFT code, r²SCAN single point with Bader charges (5 atoms, 864 k-points): 11 s on 4 vCPUs (AMD EPYC)."]}}